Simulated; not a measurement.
{"formula": "SCl2", "space_group": "P2_12_12_1", "property": "refractive index and optical absorption", "method": {"name": "r²SCAN+rVV10 by independent particles, moved to HSE06's gap, without excitons, local fields, phonons or spin–orbit coupling", "program": "dft", "known_error": "In our tests on three crystals of molecules or rare-gas atoms the refractive index was 6 to 9% too high, partly because their relaxed cells are denser than the measured ones."}, "notes": ["Local fields, which are strong in a molecule or a molecular ion, would lower the index most along its bonds, and can halve the birefringence.", "The onsets rest on HSE06's gap, which is too narrow in such crystals, and leave out excitons, which lower a real edge and so take back much of that error, or reverse it. In our two tests, that gap lay 0.3 and 0.4 eV above the measured edge of absorption.", "Coordinates of k are in the reciprocal axes of the conventional cell.", "The remaining notes are on the crystal's structure and ground state.", "In a crystal of molecules, the gap in r²SCAN+rVV10 was typically 35 to 45% narrower than by G₀W₀ in our tests."], "caution": "The crystal's structure or ground state is in some doubt; see the notes after the results.", "structure": {"cell": {"a": 3.935, "b": 9.08, "c": 16.913}, "sites": [["S", "4a", 0.1292, 0.2088, 0.3552], ["S", "4a", 0.2342, 0.3031, 0.8096], ["Cl", "4a", 0.0227, 0.52, 0.0917], ["Cl", "4a", 0.0288, 0.2974, 0.921], ["Cl", "4a", 0.0585, 0.4982, 0.7669], ["Cl", "4a", 0.0684, 0.8646, 0.0734]], "relaxed_in": "r²SCAN+rVV10", "starting_structure": "a calculated one from the Materials Project"}, "values": {"refractive_index_at_long_wavelengths": 2.02, "electronic_permittivity": 4.07, "refractive_index_at_589_nm": 2.12, "refractive_index_at_589_nm_by_polarisation": {"along a": 1.83, "along b": 2.24, "along c": 2.25}, "birefringence_at_long_wavelengths": 0.357, "birefringence_at_589_nm": 0.424, "abbe_number": 12, "onset_of_direct_absorption_at_1_per_μm_eV": 3.34, "onset_above_band_gap_eV": 0.08, "onset_of_direct_absorption_at_10_per_μm_eV": 3.47, "direct_absorption_at_589_nm_per_μm": 0, "efficiency_of_an_ideal_solar_cell_0.5_μm_thick_by_direct_absorption_percent": 2.0}, "ground_state": {"method": "r²SCAN+rVV10", "program": "dft", "energy_above_hull_meV_per_atom": 61, "magnetic_order": "none"}, "notes_on_the_results": {"notes": ["Every transition is moved up by 1.00 eV, which makes the least direct gap 3.31 eV, as in HSE06. The band gap in HSE06 is 3.25 eV, and without phonons nothing is absorbed between the two.", "The transition across r²SCAN+rVV10's least direct gap, at a point near k = (0.09, 0, 0), is weak: its Kane energy 2|p|²/m is 0.03 eV, as a mean over polarisations (0.09 along a, 0.00 along b and 0.00 along c). That is summed over the 2 transitions within about 0.03 eV of the lowest. The first transition at that point whose mean Kane energy is 1 eV or more lies 2.45 eV higher.", "The polarisations' onsets lie close together: their spread, from where one reaches 1 per μm to where all do, is 0.02 eV.", "Up to 10 eV, the mean ε₂, smoothed by 0.1 eV, has peaks of 3.9 at 3.6 eV, 3.8 at 4.2 eV, 4.2 at 6.7 eV and 2.8 at 8.8 eV.", "The remaining notes are on the crystal's structure and ground state.", "The crystal's relaxation moved far from the starting structure."]}, "run_times": {"this_property": ["HSE06 single point with band energies (24 atoms, 24 k-points, bands at 5 k-points): 76 s on 32 vCPUs (Intel Xeon).", "r²SCAN+rVV10 single point with independent-particle optics (24 atoms, 36 k-points, 18-point k-mesh for the optics, 190 bands, k·p interpolation between the k-points): 73 s on 4 vCPUs (AMD EPYC).", "r²SCAN+rVV10 single point with independent-particle optics (24 atoms, 36 k-points, 1 k-point for the optics, 42 empty bands): 20 s on 16 vCPUs (AMD EPYC).", "Together these used 51 vCPU-minutes."]}}